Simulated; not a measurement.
{"material": "amorphous SiO₂/largely crystalline HfO₂ with an oxide layer of 75% Zr and 25% La", "family": "dipole layers between amorphous silica and largely crystalline hafnia", "design": {"dopant": "La", "codopant": "Zr", "share": 75}, "added_cations_1e14_per_cm2": {"La": 1.81, "Zr": 5.44}, "method": "Learned potentials made this structure. NEP89 quenched the two films, and PET-MAD relaxed them, and then, with every mass set to 25 u, melted the middle of the stack at 5000 K, held it at 3200 K for 4.5 ps, cooled it to 1400 K in 9 ps and then to 100 K, and relaxed it. r²SCAN at 500 eV (PAW, Γ point, dipole correction) then relaxed it for up to 12 steps, towards 0.12 eV/Å. Atoms tagged 0 stayed where the potentials put them, and those tagged 2 moved as one body. The undoped stacks' and crystalline oxides' values were calculated beforehand in the DFT code, with the same PAW files. A threshold shift is the vacuum step of a blank, which is the same stack with a layer of HfO₂, less this stack's.", "check_against_measurements": "This method missed its check: for six elements, differences between mean shifts were 0.32 V off, where 0.25 was allowed and predicting no change gives 0.44. That supports a large change's direction, and not its size. The other quantities are unchecked. No measured shift was compared for Zr.", "limits": "There is no silicon channel, gate metal or fixed charge, and the layer was put at the interface by hand. The potentials have no explicit long-range electrostatics. PET-MAD's energies favour large dipoles more than r²SCAN's do, so it probably exaggerates differences between layers. The slab's free faces can set its gap. The melt's height is fixed by an assumed volume for each oxide, which the added thickness mostly repeats.", "note": "This is one small glass. Its step scatters from glass to glass by 0.6 to 1.2 V, depending on the layer, so only the mean of many is a prediction. A state's shares are as the DFT code divides it among the atoms, and another division would give other shares.", "zero_of_the_shifts": "The blank only adds HfO₂ to HfO₂, which should shift nothing, yet its vacuum step lies 0.26 ± 0.05 V from that of the stack with no layer, for an unknown cause. So the zero of these shifts is unsure by about that much, and those from the blank were mostly more negative than the measured ones. This layer's mean shift is negative from the blank and positive from the stack with no layer, so the calculation doesn't show which way it moves a threshold.", "threshold_shift_of_all_cells_V": {"mean": -0.254, "standard_error": 0.067, "cells": 128, "mean_from_the_stack_with_no_layer": 0.01}, "r2SCAN": {"vacuum_step_hafnia_less_silica_eV": 0.42, "slab_gap_eV": 3.516, "highest_filled_state_shares": {"O": 0.95, "Si": 0.0, "Hf": 0.05, "Zr": 0.0, "La": 0.0}, "lowest_empty_state_shares": {"O": 0.5, "Si": 0.06, "Hf": 0.12, "Zr": 0.24, "La": 0.09}, "threshold_shift_V": -1.913, "largest_force_left_eV_per_angstrom": 0.12, "dopants": {"La": {"effective_coordination_number": 3.84, "oxygen_bond_angstrom": 2.305, "share_of_its_oxygens_on_Si": 0.44, "share_of_its_oxygens_on_Hf": 0.56}, "Zr": {"effective_coordination_number": 5.24, "oxygen_bond_angstrom": 2.082, "share_of_its_oxygens_on_Si": 0.21, "share_of_its_oxygens_on_Hf": 0.71}}, "Si_O_Si_bridges": 44, "oxygens_on_one_Si": 9, "O_O_bonds": 0}, "HSE06_on_that_structure": {"vacuum_step_hafnia_less_silica_eV": 0.451, "slab_gap_eV": 4.459}, "structure_from_the_learned_potentials": {"cell_angstrom": [10.5, 10.5, 29.0], "elements": "O Si Si O O Si Si O O Si O O Si O O O O O Si O O O O O O O O O Si O O Si O O O Si Si O O O Si O O O Si O O Si O O Si Si Si O Si O O O O Si O O Si Si Si O Si Si O O O O Hf Hf O Hf Hf O O O Hf Hf O O O O O O O O O O Hf O O O Hf Hf Hf O O O O O O Hf O Hf O O O O O O O O O Hf Hf Hf O O O Hf O O O Hf O O Hf Hf Hf O O Hf O O Hf O O Hf O Hf O Zr O O Zr O Zr O O O O Zr O O La Zr La O O Zr O O O", "tags": "10001011111010010011000010101010111011110000100001011100011010100010011012111211221212221212222112122111222112121122222121111112121121222211112211111111111111111111111", "positions_angstrom": [[2.035, 8.817, 14.495], [2.773, 7.508, 5.947], [5.548, 6.995, 6.751], [3.584, 1.217, 7.692], [2.733, 1.758, 10.098], [3.217, 6.475, 8.457], [0.042, 4.908, 10.373], [2.688, 3.36, 12.272], [4.228, 10.134, 9.98], [4.929, 9.669, 11.415], [8.216, 2.568, 9.044], [2.497, 7.604, 7.546], [7.361, 3.209, 16.472], [8.548, 8.969, 5.789], [0.393, 4.509, 6.525], [10.376, 10.466, 9.999], [6.854, 7.806, 7.263], [10.115, 5.268, 8.888], [3.931, 1.054, 9.271], [6.115, 0.188, 11.889], [9.142, 8.653, 8.359], [6.147, 5.694, 5.989], [2.276, 0.732, 5.559], [8.913, 0.657, 7.326], [9.911, 5.91, 16.294], [10.33, 0.14, 5.182], [0.629, 8.739, 11.906], [8.212, 4.478, 7.233], [10.358, 10.13, 11.632], [4.796, 1.503, 5.409], [1.219, 3.83, 10.204], [2.027, 4.667, 6.479], [2.9, 6.732, 10.012], [8.722, 10.065, 11.985], [5.281, 1.936, 9.588], [0.05, 9.358, 8.779], [5.372, 3.518, 9.381], [9.991, 1.028, 15.826], [3.849, 9.681, 12.641], [2.698, 7.411, 12.235], [6.69, 4.342, 6.69], [7.545, 0.778, 5.065], [4.416, 7.71, 5.795], [2.776, 3.269, 6.069], [7.57, 0.458, 11.257], [5.593, 3.934, 7.832], [2.401, 5.958, 5.511], [9.656, 5.201, 7.341], [9.346, 6.672, 6.73], [7.885, 2.04, 11.551], [8.824, 0.057, 5.794], [2.624, 3.247, 10.698], [1.447, 7.559, 10.99], [0.948, 8.206, 9.539], [1.202, 10.078, 5.887], [2.55, 5.073, 7.967], [4.798, 6.534, 8.111], [0.544, 6.175, 11.232], [3.978, 4.09, 10.048], [6.364, 1.635, 5.822], [6.582, 4.118, 10.34], [6.475, 1.238, 7.405], [8.018, 3.259, 10.505], [3.366, 1.736, 6.176], [7.773, 1.135, 8.388], [0.888, 9.844, 7.477], [3.198, 8.42, 13.465], [8.456, 7.984, 7.055], [6.737, 3.186, 5.578], [4.389, 5.156, 13.207], [7.518, 0.164, 9.651], [1.851, 8.677, 5.293], [2.839, 0.657, 18.655], [4.56, 2.191, 23.509], [9.481, 4.694, 20.152], [8.194, 3.129, 19.719], [2.797, 5.979, 18.698], [2.809, 1.043, 23.933], [0.112, 3.656, 13.691], [7.506, 5.645, 13.994], [2.807, 10.109, 22.405], [6.312, 10.107, 22.404], [9.181, 4.248, 11.015], [4.56, 3.444, 21.927], [1.637, 1.969, 17.601], [6.312, 8.734, 23.874], [9.81, 8.733, 23.885], [8.071, 8.696, 21.922], [6.032, 6.672, 16.386], [2.808, 6.295, 23.934], [3.148, 1.979, 20.004], [4.56, 0.72, 22.118], [9.807, 4.853, 22.41], [8.059, 5.972, 22.114], [6.311, 1.042, 23.932], [2.834, 7.438, 20.105], [10.233, 1.361, 17.88], [4.559, 7.442, 23.506], [4.568, 3.311, 19.846], [1.052, 8.696, 21.922], [8.062, 3.446, 21.925], [9.128, 1.41, 19.559], [6.318, 4.624, 20.195], [4.624, 7.048, 18.346], [1.059, 0.723, 22.116], [2.806, 4.855, 22.412], [4.558, 5.969, 22.119], [10.047, 5.313, 18.275], [6.324, 7.37, 20.063], [6.311, 3.484, 23.88], [6.28, 2.1, 19.434], [8.062, 0.723, 22.113], [7.836, 9.77, 17.991], [1.006, 10.156, 18.428], [1.059, 3.444, 21.93], [2.806, 8.735, 23.873], [6.31, 6.294, 23.932], [8.062, 2.19, 23.507], [6.31, 4.856, 22.409], [0.994, 7.509, 15.652], [4.561, 8.694, 21.922], [8.31, 6.778, 18.587], [1.613, 4.665, 17.667], [6.097, 0.5, 18.149], [2.822, 9.868, 20.299], [9.747, 3.282, 18.026], [4.283, 1.741, 17.551], [8.061, 7.442, 23.505], [4.36, 7.67, 14.4], [9.805, 3.482, 23.883], [0.514, 1.85, 14.311], [1.131, 8.631, 19.819], [1.056, 7.443, 23.506], [3.07, 4.778, 20.282], [9.806, 6.29, 23.934], [9.81, 10.104, 22.407], [9.81, 1.039, 23.934], [1.057, 5.97, 22.118], [4.572, 8.471, 19.901], [9.775, 9.232, 20.264], [5.829, 9.698, 16.23], [3.038, 3.339, 16.887], [2.81, 3.484, 23.885], [1.059, 2.189, 23.512], [6.036, 3.681, 15.663], [9.367, 5.068, 14.581], [0.741, 6.853, 18.854], [5.582, 8.234, 11.2], [7.972, 8.595, 19.675], [4.33, 9.685, 18.222], [6.427, 5.927, 18.579], [3.552, 4.827, 15.55], [2.206, 2.699, 15.005], [1.047, 6.013, 14.281], [6.24, 9.918, 20.076], [5.639, 5.424, 14.813], [9.869, 8.567, 15.696], [0.411, 0.772, 12.654], [4.876, 6.193, 11.305], [4.59, 8.156, 16.47], [8.121, 9.815, 15.647], [8.622, 3.497, 15.491], [7.433, 4.163, 17.842], [2.426, 4.533, 13.912], [4.326, 4.455, 18.122], [2.577, 7.519, 16.912], [7.327, 1.626, 16.857]]}, "structure_after_r2SCAN": {"cell_angstrom": [10.5, 10.5, 29.0], "elements": "O Si Si O O Si Si O O Si O O Si O O O O O Si O O O O O O O O O Si O O Si O O O Si Si O O O Si O O O Si O O Si O O Si Si Si O Si O O O O Si O O Si Si Si O Si Si O O O O Hf Hf O Hf Hf O O O Hf Hf O O O O O O O O O O Hf O O O Hf Hf Hf O O O O O O Hf O Hf O O O O O O O O O Hf Hf Hf O O O Hf O O O Hf O O Hf Hf Hf O O Hf O O Hf O O Hf O Hf O Zr O O Zr O Zr O O O O Zr O O La Zr La O O Zr O O O", "tags": "10001011111010010011000010101010111011110000100001011100011010100010011012111211221212221212222112122111222112121122222121111112121121222211112211111111111111111111111", "positions_angstrom": [[1.896, 8.898, 14.39], [2.773, 7.508, 5.947], [5.548, 6.995, 6.751], [3.584, 1.217, 7.692], [2.736, 1.743, 10.088], [3.217, 6.475, 8.457], [0.043, 4.87, 10.361], [2.628, 3.347, 12.238], [4.23, 10.12, 9.928], [4.869, 9.709, 11.407], [8.23, 2.562, 9.035], [2.497, 7.604, 7.546], [7.274, 3.231, 16.35], [8.548, 8.969, 5.789], [0.393, 4.509, 6.525], [10.333, 10.464, 9.976], [6.854, 7.806, 7.263], [10.115, 5.268, 8.888], [3.935, 1.053, 9.265], [6.037, 0.253, 11.87], [9.142, 8.653, 8.359], [6.147, 5.694, 5.989], [2.276, 0.732, 5.559], [8.913, 0.657, 7.326], [9.793, 5.961, 16.146], [10.33, 0.14, 5.182], [0.437, 8.673, 11.867], [8.212, 4.478, 7.233], [10.276, 10.115, 11.608], [4.796, 1.503, 5.409], [1.189, 3.772, 10.145], [2.027, 4.667, 6.479], [2.906, 6.706, 10.0], [8.644, 10.09, 11.974], [5.282, 1.94, 9.575], [0.05, 9.358, 8.779], [5.352, 3.522, 9.38], [9.946, 1.103, 15.67], [3.738, 9.769, 12.572], [2.625, 7.503, 12.164], [6.69, 4.342, 6.69], [7.545, 0.778, 5.065], [4.416, 7.71, 5.795], [2.776, 3.269, 6.069], [7.498, 0.482, 11.25], [5.593, 3.934, 7.832], [2.401, 5.958, 5.511], [9.656, 5.201, 7.341], [9.346, 6.672, 6.73], [7.83, 2.06, 11.536], [8.824, 0.057, 5.794], [2.603, 3.235, 10.674], [1.379, 7.56, 10.994], [0.964, 8.212, 9.522], [1.202, 10.078, 5.887], [2.55, 5.073, 7.967], [4.798, 6.534, 8.111], [0.555, 6.131, 11.206], [3.958, 4.081, 10.034], [6.364, 1.635, 5.822], [6.577, 4.131, 10.305], [6.475, 1.238, 7.405], [8.0, 3.266, 10.488], [3.366, 1.736, 6.176], [7.773, 1.135, 8.388], [0.888, 9.844, 7.477], [3.09, 8.506, 13.404], [8.456, 7.984, 7.055], [6.737, 3.186, 5.578], [4.298, 5.205, 13.107], [7.484, 0.17, 9.643], [1.851, 8.677, 5.293], [2.756, 0.669, 18.485], [4.46, 2.216, 23.358], [9.392, 4.731, 20.002], [8.108, 3.158, 19.593], [2.703, 6.001, 18.569], [2.709, 1.067, 23.782], [0.084, 3.66, 13.642], [7.389, 5.65, 13.854], [2.707, 10.133, 22.255], [6.212, 10.132, 22.253], [9.166, 4.246, 11.002], [4.459, 3.468, 21.776], [1.561, 2.01, 17.459], [6.212, 8.759, 23.723], [9.71, 8.758, 23.734], [7.97, 8.72, 21.772], [5.918, 6.663, 16.266], [2.707, 6.32, 23.784], [3.098, 1.983, 19.828], [4.46, 0.744, 21.967], [9.707, 4.878, 22.259], [7.959, 5.996, 21.964], [6.21, 1.067, 23.781], [2.726, 7.457, 19.969], [10.156, 1.411, 17.748], [4.459, 7.466, 23.355], [4.486, 3.342, 19.723], [0.951, 8.72, 21.772], [7.962, 3.47, 21.774], [9.052, 1.455, 19.421], [6.225, 4.65, 20.056], [4.516, 7.062, 18.218], [0.958, 0.747, 21.966], [2.706, 4.879, 22.262], [4.458, 5.994, 21.968], [9.949, 5.346, 18.136], [6.224, 7.392, 19.919], [6.211, 3.508, 23.729], [6.199, 2.132, 19.283], [7.961, 0.747, 21.963], [7.743, 9.8, 17.863], [0.905, 10.192, 18.273], [0.958, 3.469, 21.779], [2.705, 8.759, 23.723], [6.209, 6.318, 23.782], [7.961, 2.214, 23.357], [6.209, 4.88, 22.258], [0.873, 7.553, 15.566], [4.46, 8.719, 21.772], [8.212, 6.795, 18.444], [1.528, 4.704, 17.504], [6.018, 0.526, 18.034], [2.725, 9.889, 20.132], [9.655, 3.324, 17.856], [4.209, 1.735, 17.38], [7.961, 7.466, 23.354], [4.25, 7.752, 14.295], [9.705, 3.506, 23.733], [0.545, 1.859, 14.216], [1.032, 8.663, 19.671], [0.956, 7.467, 23.356], [2.973, 4.792, 20.127], [9.706, 6.314, 23.784], [9.71, 10.128, 22.257], [9.709, 1.063, 23.784], [0.957, 5.995, 21.968], [4.468, 8.488, 19.766], [9.678, 9.257, 20.104], [5.761, 9.71, 16.069], [2.98, 3.357, 16.773], [2.709, 3.509, 23.734], [0.958, 2.213, 23.361], [5.928, 3.644, 15.536], [9.276, 5.102, 14.444], [0.646, 6.898, 18.673], [5.568, 8.292, 11.244], [7.882, 8.609, 19.537], [4.258, 9.698, 18.071], [6.322, 5.949, 18.446], [3.467, 4.897, 15.452], [2.22, 2.723, 14.89], [0.957, 6.067, 14.176], [6.142, 9.94, 19.93], [5.549, 5.405, 14.74], [9.776, 8.629, 15.549], [0.388, 0.76, 12.566], [4.896, 6.241, 11.284], [4.498, 8.188, 16.365], [8.026, 9.914, 15.506], [8.502, 3.551, 15.341], [7.333, 4.187, 17.705], [2.341, 4.589, 13.838], [4.258, 4.474, 17.988], [2.489, 7.615, 16.774], [7.283, 1.651, 16.741]]}, "run_times": ["melt and quench of 2 cells with the learned potential PET-MAD, 64 runs (167 atoms): 2,457 to 5,868 s each on 4 vCPUs (AMD EPYC, Intel Xeon).", "r²SCAN relaxation, 128 runs (167 atoms): 83 to 925 s each on 16 vCPUs (AMD EPYC, Intel Xeon).", "HSE06 single point, 4 runs (167 atoms): 431 to 597 s each on 16 vCPUs (AMD EPYC)."]}